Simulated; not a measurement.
{"material": "Al0.83Sc0.17N with Gd on 12.5% of the cation sites, stress-free", "series": ["Wurtzites with 6 Gd on cation sites, in a cell of 48 formula units, stress-free: the host changes", "Al0.83Sc0.17N with 6 X on cation sites, in a cell of 48 formula units, stress-free: the element X changes", "Al0.83Sc0.17N with n Gd on cation sites, in a cell of 48 formula units, stress-free: the number n changes"], "method": "Plane-wave PAW DFT in our DFT code, with static nuclei, in a neutral periodic cell of 48 formula units, Al34Sc8Gd6N48. Structures were searched with the learned potential PET-MAD, which also proposed the steps, and relaxed on r²SCAN+rVV10's forces at the k-point (¼, ¼, ¼). Values in r²SCAN, PBEsol and LDA are each relaxed again in that functional, on its own lattice, and HSE06's are single points on the r²SCAN+rVV10 structures. Energies, gaps and charges are taken on four k-points that include Γ, after a search for lower electronic states, which also tries spin in the main method, and in the others if the gap is narrow. A gap is between the last filled and the first empty level there, a defect's included. The smooth cutoff is centred at 570 eV, or 510 eV in HSE06. The cell's size and c/a are free, and it keeps its hexagonal shape. The cations are in one fixed quasi-random arrangement. The 4f shell of Gd is held in the core. Coordinations are Hoppe's effective ones, with their weighted bond lengths. The dopants' and vacancies' sites aren't searched again in the reversed state, so it can differ in energy. Uniform reversal is a climbing elastic band on which the columns of atoms along c are held in step. The atoms are otherwise free. A barrier is its top over the starting state. That top wasn't tested for a second unstable direction, so a lower way may lie beside it. The polarisation is half the charge that a reversal moves along c, by Berry phases. Those phases, and the images' and the reversed state's energies, are at (¼, ¼, ¼). The steepest slope is the field along c at which the band's own path would run downhill throughout. Nothing is relaxed in a field, so it only estimates the intrinsic coercive field. Real films switch by nuclei and moving walls, at lower fields. The free path holds no atoms, and its barrier depends on the cell's size. It was searched with PET-MAD, on which its way between the saddles rests. The other methods have only the saddle that is highest in the main one.", "known_errors": ["The checks against measurements give mean differences, for r²SCAN+rVV10 unless another method is named. Our marks were set beforehand. A value's is in brackets, and changes between compositions or stresses have to be within 50% of their size, with 80% going the right way.", "The polarisation, against the remanent one of AlScN, AlBN, AlYN, AlGdN, GaScN and ZnMgO films: 7% off on 15 values (mark 10%); the changes are 37% off; 6 of 6 go the right way. This met our marks.", "The steepest slope of a uniform reversal's energy against its polarisation, in stress-free cells, against alloy films' coercive fields: 4.0 times as large on 9 values (mark 50%). This missed our marks. In clamped AlScN it's 6 times. Films switch by nuclei and moving walls.", "That slope's relative changes, against those of coercive fields: the changes are 39% off; 12 of 14 go the right way. This met our marks.", "Barriers have no measured values. Other dopants weren't checked, nor the effects of vacancies.", "VASP's r²SCAN+rVV10 differs by 1% on 6 barriers (of 228 meV per formula unit on average).", "In undoped crystals, on 24 barriers (of 409 meV per formula unit on average), the differences from the RPA are 3% for r²SCAN+rVV10, 4% for r²SCAN, 8% for PBEsol, 4% for LDA and 2% for HSE06.", "The free path is searched twice, the second time harder, and the lower sound one is kept. ", "Our DFT code warns that the Berry phases' mesh is coarse, but 2×2×4 k-points changed 7 polarisations by 0.2% at most.", "Another quasi-random arrangement of the dopants changed 12 uniform barriers by 4% on average, and 19 meV per formula unit at most."], "starting_state": {"r²SCAN+rVV10": {"a_A": 3.282, "c_A": 5.07, "c_over_a": 1.545, "mean_u": 0.3922, "least_and_most_buckling_of_a_column_A": [0.3, 0.67], "volume_per_cation_site_A3": 23.64, "by_element": {"Al": {"coordination": 3.9, "bond_A": 1.912, "bader_charge_e": 2.49}, "Gd": {"coordination": 4.1, "bond_A": 2.236, "bader_charge_e": 1.86}, "Sc": {"coordination": 3.9, "bond_A": 2.081, "bader_charge_e": 1.88}, "N": {"coordination": 3.6, "bond_A": 1.946, "bader_charge_e": -2.31}}}, "gap_eV": {"r²SCAN+rVV10": 3.52, "HSE06": 4.29}}, "uniform_reversal": {"by the layered hexagonal structure": {"motion": "Each buckled layer flattens, and buckles the other way.", "barrier_meV_per_formula_unit": {"r²SCAN+rVV10": 163.7, "r²SCAN": 173.1, "PBEsol": 122.9, "LDA": 119.5, "HSE06": 160.9}, "polarisation_uC_per_cm2": {"r²SCAN+rVV10": 111.6, "r²SCAN": 111.8, "PBEsol": 110.4, "LDA": 111.5}, "steepest_slope_as_a_field_there_and_back_MV_per_cm": {"r²SCAN+rVV10": [19.3, 21.6], "r²SCAN": [20.1, 22.5], "PBEsol": [15.3, 17.3], "LDA": [15.2, 17.3]}, "reversed_state's_energy_meV_per_formula_unit": {"r²SCAN+rVV10": -0.6, "r²SCAN": -0.7, "PBEsol": -0.9, "LDA": -0.7}, "r²SCAN+rVV10": {"anions'_mean_travel_against_the_cations_A": 1.099, "effective_charge_of_an_anion_over_that_travel_e": -3.0, "images": {"charge_switched_uC_per_cm2": [0.0, 7.0, 16.7, 30.8, 51.2, 80.6, 121.1, 151.7, 176.8, 194.9, 207.5, 216.6, 223.3], "energy_meV_per_formula_unit": [0.0, 8.7, 33.7, 73.1, 118.5, 153.1, 163.1, 153.5, 119.7, 74.9, 35.2, 8.7, -0.6], "largest_force_left_eV_per_A": 0.07}}, "top": {"r²SCAN+rVV10": {"a_A": 3.451, "c_A": 4.392, "c_over_a": 1.273, "mean_u": 0.5086, "least_and_most_buckling_of_a_column_A": [-0.05, -0.02], "volume_per_cation_site_A3": 22.65, "by_element": {"Al": {"coordination": 4.3, "bond_A": 1.97, "bader_charge_e": 2.5}, "Gd": {"coordination": 4.8, "bond_A": 2.254, "bader_charge_e": 1.84}, "Sc": {"coordination": 4.7, "bond_A": 2.114, "bader_charge_e": 1.88}, "N": {"coordination": 4.2, "bond_A": 2.009, "bader_charge_e": -2.32}}}, "gap_eV": {"r²SCAN+rVV10": 1.93, "HSE06": 2.69}}}}, "lowest_free_path_found": {"search": "PET-MAD relaxed 10 paths, towards 1 reversed state. The one that was kept, by its r²SCAN+rVV10 top, began as the route by the layered hexagonal structure, taken by single columns. It has 17 high summits in PET-MAD, of which r²SCAN+rVV10 refined 2.", "barrier_meV_per_formula_unit": {"r²SCAN+rVV10": 43.2, "r²SCAN": 38.4, "PBEsol": 45.1, "LDA": 48.2, "HSE06": 36.9}, "r²SCAN+rVV10": {"barrier_eV_per_cell": 2.07, "barrier_over_the_lowest_uniform_one": 0.26, "columns_at_the_top": {"under a fifth of the way": 14, "on their way": 1, "over four fifths of the way": 9}}, "top": {"r²SCAN+rVV10": {"a_A": 3.284, "c_A": 5.17, "c_over_a": 1.574, "mean_u": 0.4738, "least_and_most_buckling_of_a_column_A": [-0.72, 0.7], "volume_per_cation_site_A3": 24.14, "by_element": {"Al": {"coordination": 3.9, "bond_A": 1.901, "bader_charge_e": 2.49}, "Gd": {"coordination": 4.2, "bond_A": 2.261, "bader_charge_e": 1.9}, "Sc": {"coordination": 4.0, "bond_A": 2.085, "bader_charge_e": 1.88}, "N": {"coordination": 3.5, "bond_A": 1.937, "bader_charge_e": -2.31}}}, "gap_eV": {"r²SCAN+rVV10": 3.1, "HSE06": 3.83}}}, "changes": {"from": "AlN with Sc on 16.7% of the cation sites, stress-free", "the barrier to uniform reversal by the layered hexagonal structure, in meV per formula unit": {"r²SCAN+rVV10": 14.3, "r²SCAN": 14.4, "PBEsol": 6.9, "LDA": 7.8, "HSE06": 14.0, "methods_agree_on_the_sign": "yes"}, "the barrier on the lowest free path found, in meV per formula unit": {"r²SCAN+rVV10": -33.6, "r²SCAN": -35.6, "PBEsol": -28.7, "LDA": -28.2, "HSE06": -36.8, "methods_agree_on_the_sign": "yes"}, "the polarisation that reverses by the layered hexagonal structure, in μC/cm²": {"r²SCAN+rVV10": -11.8, "r²SCAN": -11.7, "PBEsol": -11.9, "LDA": -12.3, "methods_agree_on_the_sign": "yes"}}, "r²SCAN+rVV10_structure_at_the_top_by_the_layered_hexagonal_structure": {"cell_A": [[10.353, 0.0, 0.0], [0.0, 11.954, 0.0], [0.0, 0.0, 8.784]], "fractional_positions": {"Al": "0.0020 0.9973 0.9721; 0.1688 0.2354 0.9752; 0.9979 0.1566 0.2095; 0.1738 0.4106 0.2123; 0.9930 0.9992 0.4704; 0.9978 0.1509 0.7320; 0.0067 0.4964 0.9821; 0.1659 0.7614 0.9604; 0.1658 0.9276 0.2166; 0.0074 0.5032 0.4607; 0.1656 0.7597 0.4819; 0.0009 0.6756 0.7306; 0.1607 0.9231 0.7258; 0.3301 0.9962 0.9692; 0.4997 0.2441 0.9726; 0.3412 0.1607 0.2060; 0.4957 0.4040 0.2223; 0.5082 0.2417 0.4682; 0.3407 0.1532 0.7350; 0.3346 0.4987 0.9782; 0.4958 0.7620 0.9662; 0.4985 0.9253 0.2186; 0.4968 0.7588 0.4745; 0.5032 0.9215 0.7225; 0.8379 0.2395 0.9753; 0.6653 0.1653 0.2206; 0.6665 0.0058 0.4693; 0.8322 0.2329 0.4663; 0.6672 0.1596 0.7213; 0.8274 0.7629 0.9662; 0.8307 0.9295 0.2134; 0.6573 0.4993 0.4637; 0.6581 0.6757 0.7237; 0.8318 0.9264 0.7299", "Gd": "0.1697 0.2387 0.4669; 0.1673 0.4111 0.7285; 0.0022 0.6755 0.2147; 0.8363 0.4103 0.7158; 0.6647 0.5007 0.9754; 0.8275 0.7576 0.4804", "Sc": "0.3362 0.9928 0.4735; 0.4996 0.4067 0.7162; 0.3325 0.6777 0.2160; 0.3392 0.5071 0.4608; 0.3335 0.6778 0.7239; 0.6629 0.0040 0.9733; 0.8396 0.4023 0.2263; 0.6542 0.6768 0.2196", "N": "0.9997 0.9982 0.2190; 0.1711 0.2392 0.2034; 0.9844 0.1529 0.4732; 0.1640 0.4257 0.4584; 0.9978 0.9950 0.7326; 0.1676 0.2179 0.7452; 0.9990 0.1589 0.9795; 0.1722 0.4128 0.9898; 0.0148 0.4892 0.2174; 0.1757 0.7751 0.2219; 0.0183 0.6624 0.4915; 0.1493 0.9182 0.4785; 0.0022 0.5210 0.7364; 0.1563 0.7651 0.7314; 0.9993 0.6739 0.9602; 0.1659 0.9229 0.9726; 0.3323 0.0019 0.2189; 0.5008 0.2425 0.2200; 0.3597 0.1590 0.4784; 0.5060 0.4015 0.4679; 0.3336 0.9925 0.7310; 0.5031 0.2312 0.7309; 0.3395 0.1583 0.9740; 0.4813 0.4023 0.9808; 0.3382 0.4931 0.2183; 0.4948 0.7708 0.2233; 0.3311 0.6872 0.4764; 0.5155 0.9156 0.4753; 0.3443 0.5076 0.7295; 0.5077 0.7648 0.7273; 0.3324 0.6713 0.9732; 0.4877 0.9185 0.9755; 0.6629 0.0050 0.2270; 0.8343 0.2285 0.2259; 0.6668 0.1663 0.4722; 0.8422 0.4123 0.4626; 0.6644 0.0008 0.7234; 0.8350 0.2212 0.7262; 0.6679 0.1780 0.9787; 0.8559 0.4002 0.9834; 0.6556 0.4926 0.2388; 0.8179 0.7731 0.2105; 0.6402 0.6608 0.4781; 0.8290 0.9404 0.4786; 0.6572 0.5150 0.7093; 0.8277 0.7594 0.7410; 0.6593 0.6891 0.9693; 0.8409 0.9226 0.9736"}}, "run_times": ["one route's r²SCAN+rVV10 relaxations and elastic bands in our DFT code, with starts and steps from PET-MAD (96 atoms): 891 s on 8 vCPUs (Intel Xeon).", "a search for paths with PET-MAD, and its r²SCAN+rVV10 saddles in our DFT code, 2 runs (96 atoms): 4,409 to 5,167 s each on 16 vCPUs (AMD EPYC, Intel Xeon).", "r²SCAN+rVV10 single points in our DFT code, with a search for lower electronic states and Bader charges (96 atoms): 1,120 s on 8 vCPUs (AMD EPYC).", "the phases, bands and saddle relaxed again in r²SCAN, in our DFT code, with steps from PET-MAD (96 atoms): 960 s on 8 vCPUs (Intel Xeon).", "r²SCAN single points in our DFT code, with a search for lower electronic states (96 atoms): 440 s on 8 vCPUs (Intel Xeon).", "the phases, bands and saddle relaxed again in PBEsol, in our DFT code, with steps from PET-MAD (96 atoms): 1,081 s on 8 vCPUs (Intel Xeon).", "PBEsol single points in our DFT code, with a search for lower electronic states (96 atoms): 262 s on 8 vCPUs (AMD EPYC).", "the phases, bands and saddle relaxed again in LDA, in our DFT code, with steps from PET-MAD (96 atoms): 716 s on 8 vCPUs (AMD EPYC).", "LDA single points in our DFT code, with a search for lower electronic states (96 atoms): 284 s on 8 vCPUs (Intel Xeon).", "HSE06 single points in our DFT code, with a search for lower electronic states (96 atoms): 1,497 s on 16 vCPUs (Intel Xeon).", "r²SCAN+rVV10 single points in our DFT code, with a search for lower electronic states and Berry phases (96 atoms): 559 s on 16 vCPUs (AMD EPYC).", "r²SCAN single points in our DFT code, with a search for lower electronic states and Berry phases (96 atoms): 488 s on 8 vCPUs (Intel Xeon).", "PBEsol single points in our DFT code, with a search for lower electronic states and Berry phases (96 atoms): 308 s on 8 vCPUs (AMD EPYC).", "LDA single points in our DFT code, with a search for lower electronic states and Berry phases (96 atoms): 425 s on 8 vCPUs (Intel Xeon)."]}